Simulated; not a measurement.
{"formula": "Pb2CoTeO6", "space_group": "P-1", "property": "magnetic ordering temperature, exchange couplings and magnons", "method": {"name": "r²SCAN+U (U = 2.3 eV on Co) fit to collinear orders' energies, with a classical Monte Carlo", "program": "The DFT code and UppASD 6.0.2", "known_error": "On oxides and fluorides with a U it was mostly too low, and came within a quarter of the measured ordering temperature for 7 of 9 in our first test but only 1 of 11 in a second, where it gave 0.1 to 2 times the measured one, and it was far too high for a ferromagnetic iodide."}, "notes": ["The couplings are from the energies of collinear orders, with the relaxed crystal held. 21 runs were made, in cells of up to 40 atoms. The k-meshes have 16 to 36 points.", "The magnons are from linear spin-wave theory without anisotropy.", "The Curie–Weiss temperature is much rougher than an ordering temperature, and can have the wrong sign where couplings compete.", "A coupling's neighbours are the number of such pairs that an atom of its first site has, on average.", "With the same couplings, quantum spins S would have mean-field and Curie–Weiss temperatures (S + 1)/S times as large as these classical ones.", "With a U the couplings and magnons may still be too strong. Classical spins order too low, which can hide that in the temperature.", "The values leave out spin–orbit coupling.", "The remaining notes are on the crystal's structure and ground state.", "In our tests on oxides, the gap in r²SCAN with a U missed measured ones by 0.5 eV on average, and was about as often too wide as too narrow.", "r²SCAN+U can choose the wrong magnetic order, or give one to a crystal that really has none.", "With a U, an order of the d orbitals can distort a crystal far more than it really does."], "caution": "Some of these results are doubtful; see the notes after them.", "values": {"neel_temperature_K": 19, "mean_field_temperature_K": 34, "curie_weiss_temperature_K": -77, "model_keeps_the_order": true, "magnon_bandwidth_meV": 10, "fastest_magnon_speed_km_per_s": 6.2, "slowest_magnon_speed_km_per_s": 1.1, "mean_spins_with_what_they_induce_μB": {"Co": 3.0}, "chief_couplings": [{"pair": "Co–Co", "distance_Å": 5.64, "neighbours": 2, "spins": "opposed", "J_meV": -1.96}, {"pair": "Co–Co", "distance_Å": 5.66, "neighbours": 2, "spins": "opposed", "J_meV": -2.03}, {"pair": "Co–Co", "distance_Å": 5.66, "neighbours": 2, "spins": "parallel", "J_meV": -1.85}, {"pair": "Co–Co", "distance_Å": 5.66, "neighbours": 2, "spins": "parallel", "J_meV": -1.43}, {"pair": "Co–Co", "distance_Å": 5.7, "neighbours": 2, "spins": "opposed", "J_meV": -1.59}, {"pair": "Co–Co", "distance_Å": 5.73, "neighbours": 2, "spins": "opposed", "J_meV": -1.65}, {"pair": "Co–Co", "distance_Å": 7.97, "neighbours": 2, "spins": "parallel", "J_meV": 0.31}, {"pair": "Co–Co", "distance_Å": 8.06, "neighbours": 2, "spins": "parallel", "J_meV": 0.18}]}, "measured": ["Measured on Pb2CoTeO6 (P21/c): Néel temperature 16 K (roughly, from the heat capacity, on a polycrystal).", "Measured on Pb2CoTeO6 (hexagonal perovskite): Néel temperature 16 K."], "structure": {"cell": {"a": 5.638, "b": 5.659, "c": 5.66, "alpha": 60.42, "beta": 60.98, "gamma": 60.25}, "sites": [["Pb", "2i", 0.2463, 0.2514, 0.2583], ["Co", "1a", 0, 0, 0], ["Te", "1h", 0.5, 0.5, 0.5], ["O", "2i", 0.2222, 0.3011, 0.714], ["O", "2i", 0.2459, 0.7816, 0.6952], ["O", "2i", 0.3157, 0.7347, 0.2068]], "relaxed_in": "r²SCAN+U (U = 2.3 eV on Co)", "starting_structure": "a calculated one from the Materials Project"}, "ground_state": {"method": "r²SCAN+U", "program": "dft", "energy_above_hull_meV_per_atom": 27, "magnetic_order": "antiferromagnetic"}, "notes_on_the_results": {"notes": ["They are fitted to E = −Σ J e·e over pairs of unit vectors, so a positive J favours parallel spins. There are 8 couplings, out to 8.1 Å, which take in those of longer bonds. The fit has no separate term for one bond within that reach, at 8.05 Å, so its coupling is either missing or taken in by others. The fit misses the energies by 0.04 meV per spin, where those energies span 14 meV per spin.", "All of one atom's couplings add up to: Co +8.89 meV. In such a sum each counts as positive where it favours this order. In the model, parallel spins lie 14 meV per spin above this order, with the structure held.", "In the model this order is stable against every small turn, so no spiral, canting or other order lies lower.", "Couplings that oppose this order cancel 42% of those that favour it. The Monte Carlo's figure is sensitive to errors in that share.", "The remaining notes are on the crystal's structure and ground state.", "The crystal's relaxation began in space group C2/m with 10 atoms in the primitive cell, and didn't keep that symmetry."]}, "run_times": {"this_property": ["r²SCAN+U single point, 21 runs (spin-polarised): from 9 s (20 atoms, 36 k-points) to 27 s (40 atoms, 3×3×3 k-mesh) on 16 vCPUs (AMD EPYC), summing to 6.9 min.", "UppASD, classical Heisenberg Monte Carlo temperature scan with the model's ground state and spin waves (2 spins and 16 couplings per cell, supercells of some thousands of spins): 37 s on 16 vCPUs (AMD EPYC).", "Together these used 2.0 vCPU-hours."]}}